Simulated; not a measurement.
{"defect": "a vacancy of O", "passivant": "S", "place": "0.3 Å into the amorphous Si₄O₅N₂ from interface 1, Si(001) under Si₄O₅N₂", "stack": "Si₄O₅N₂ on Si(001)", "series": ["the passivants of one O vacancy (at O224, a vacancy of O) in a stack of Si₄O₅N₂ on Si(001), by the passivant"], "model": "The clean cell has 236 atoms and is 11.5 × 11.5 Å in the plane. It repeats 18 Å of Si and 11 Å of amorphous Si₄O₅N₂, with no vacuum. In the plane the Si has r²SCAN's lattice constant (a = 5.444 Å). The film is one small, fully bonded network of about 2.4 g/cm³, which stands in for the glass. The channel's atoms with one, two and three bonds to O or N number 4, 4 and 1 at interface 1, and 4, 5 and 3 at interface 2. The cell is one of 48 networks that were annealed by switching bonds under a model of springs, with six H atoms on chosen sorts of site. The learned potential PET-MAD relaxed the lowest, and r²SCAN chose among eight for a low energy, a clean gap, a small field in the channel and a usual density. The cell was aged until 47 anneals and pushes with PET-MAD proposed nothing that r²SCAN put 0.01 eV lower. r²SCAN then relaxed its atoms and its period. A real interface has many local structures, and this is only one.", "method": "Plane-wave PAW DFT in our DFT code, with waves that fade out about a cutoff of 510 eV and end at 561, the one k-point (¼, ¼, ¼) and 0.01 eV of Gaussian smearing. The meta-GGA r²SCAN and the screened hybrid HSE06 each relaxed all the atoms, at a fixed lattice. The learned potential PET-MAD, which knows no charge, relaxed 46 starts of the bare defect and 48 with the passivant, and proposed their forms. Rough neutral single points, and then the relaxed states' orbitals, suggested which charges could be stable with the Fermi level between about -1.6 and 2.7 eV on HSE06's scale below. No charge past ±4 was tried, nor past ±2 in a cell that differs from the clean one only by an O atom or an added H. r²SCAN relaxed the likeliest forms, and any that were built by rule, with the charge +2, +1 or 0 when bare and +2, +1, 0, −1 or −2 with the passivant. In each charge that the bare defect or the passivated one held, it also relaxed any new form among the lowest two that another learned potential found from those forms and 32 or more distortions. For the bare and the passivated defect that search had two rounds, whose starts and forms are counted together, repeats included. The second had more and other distortions, and handed up to twice as many forms to r²SCAN. HSE06 relaxed the lowest of them, and further starts. Each charge's lowest state was then solved again with a free spin and a search for lower electronic states. A charge counts only if it stays at the defect, and its periodic images are removed by this study's own solution of Komsa and Pasquarello's model for layered dielectrics. The single points are only of the charges that HSE06 holds. So small a cell can't show a shallow level. A layer's band edges are calculated apart, in the same functional on a k-mesh, and lined up by the potential at its inner atoms. They are the bulk material's, and lack a thin layer's confinement, though a monolayer's are those of the lone sheet. A crystal's have r²SCAN's shift from spin–orbit coupling, which nothing else has, and a glass's lie in the tails of its bands. No energy has vibrations or temperature.", "known_errors": "Against 10 measured activation energies of H₂'s reaction with dangling bonds and of the H's loss, with zero-point terms, HSE06 was 0.35 eV off on average (16% of their size). That missed our marks, but beat predicting no change between like cases. The others' mean misses were: HISS 0.36 eV (17%), r²SCAN 0.39 eV (18%). At the Si and Ge of a channel, its barriers counted from H₂ in the gas were on average 0.33 eV too low (21%), and its energies to free an H atom 0.48 eV too high (18%). Some of the measured barriers count from H₂ dissolved in the oxide, which could move that first error by 0.1 eV (6%) either way. Those are all in Si, SiGe, SiC or SiO₂, and no other material's, passivant's or step's energy was checked. r²SCAN's anharmonic X–H stretches were on average 2.6% from 12 measured ones, some of them on free surfaces. That failed our check, as it did no better between like cases than predicting no change. Against 10 measured levels of dangling bonds at Si and SiC under SiO₂, HSE06 was 0.58 eV off on average (28% of the gap). That failed our check, as it did no better between like cases than predicting no change. On Si its +1/0 levels were on average 0.31 eV too low (28%), and its 0/−1 levels 0.13 eV too high (12%). On SiC those of a C adatom over a second-layer C, which may not be the measured centre, were 2.01 eV too high (62%). Against 46 measured levels of main-group defects in bulk crystals, placed in the middle of such stacks' channels, HSE06 gave a value for 43, and was 0.13 eV off on average (7% of the gap). That missed our marks, but beat predicting no change between like cases. Against 24 measured levels of transition metals placed likewise, HSE06 was 0.18 eV off on average (13% of the gap). That passed our check. Against 9 measured levels in insulators, which are less surely assigned, HSE06 gave a value for 7, and was 0.54 eV off on average (8% of the insulator's calculated gap), mostly too low. That missed our marks, but beat predicting no change between like cases. Against 36 measured valence offsets at insulators, HSE06 was 0.73 eV off on average (36% of their size), mostly too low. That missed our marks, but beat predicting no change between like cases. HSE06's isotropic hyperfine couplings were a median of 22% from 9 measured ones. That missed our marks, but beat predicting no change between like cases. A 4×4 k-mesh moved r²SCAN's formation energies of seven defects by up to 0.03 eV (about 1%) in a stack on Si that is 12 Å wide, and a Si vacancy's by 0.18 eV (about 5%) in one of 11 Å. The search for forms had one round unless the method says two, and it can miss a lower one, above all in a glass. After one round, a harder search put some charge over 0.1 eV lower in r²SCAN in 18 of 70 random defects, by 0.55 eV on average (19% of those formation energies) and up to 1.3. After two, a third round did so in 8 of 50 others, by 0.47 eV on average (23% of those formation energies) and up to 1.0. A state with fewer than two unpaired electrons had our DFT code's light search for lower electronic states, and its standard one lowered none of 180 such states. In 139 defects, VASP's r²SCAN levels on the same structures differed by 0.02 eV on average (0.8% of the first layer's HSE06 gap). In 73 cases drawn at random, a wider search from another seed found a passivated form over 0.1 eV lower in r²SCAN for 21, by up to 3.44 eV (74% of its binding energy). In 69 cases, VASP's r²SCAN binding energy on the same structures differed by 0.03 eV on average (0.5%).", "notes": ["Bare: Other charges were tried only in r²SCAN, which gave none that HSE06 took up. This cell can't show a shallow level.", "Bare: The defect may have further levels in its own layer's wider gap, since a charge whose orbital lies in the bands of Si can't be kept on it here.", "With the passivant: Other charges were tried only in r²SCAN, which gave none that HSE06 took up. This cell can't show a shallow level."], "conventions": "Edges, levels and orbitals count from each functional's own valence edge of Si, where that layer comes nearest to the bare defect. A built-in field makes that edge vary with depth, which moves any energy that changes the charge. A binding energy is what it takes to remove the passivant, and a reaction energy is negative where passivation gives energy off. A solid element has its r²SCAN structure, a dense k-mesh, and no spin unless it's Cr, Mn, Fe, Co or Ni. An energy at an edge or at mid-gap has the Fermi level there in Si, and each defect in its lowest held charge. Atoms keep their numbers in the clean stack, added ones follow those, and z runs across the layers. Each near atom is at its periodic image nearest the defect, so a bond may cross the cell's edge. An IAO charge is an atom's charge in our DFT code's intrinsic atomic orbitals.", "band_edges_eV": {"HSE06": {"Si": {"valence": 0.0, "conduction": 1.13}, "amorphous Si₄O₅N₂": {"valence": -2.48, "conduction": 3.52}}, "HISS": {"Si": {"valence": 0.0, "conduction": 1.41}, "amorphous Si₄O₅N₂": {"valence": -2.81, "conduction": 4.05}}, "TASK": {"Si": {"valence": 0.0, "conduction": 1.0}, "amorphous Si₄O₅N₂": {"valence": -2.36, "conduction": 4.26}}, "r²SCAN": {"Si": {"valence": 0.0, "conduction": 0.76}, "amorphous Si₄O₅N₂": {"valence": -2.09, "conduction": 2.95}}, "G₀W₀ from HSE06, in the bulk crystal, on HSE06's scale, with no like correction to the defect's levels": {"known_error": "G₀W₀'s edges aren't shown to be better than the hybrids'. It has no vertex terms or vibrations, its gap of Si is 1.41 eV, or 26% over the 1.12 measured at room temperature, and a start from r²SCAN made seven crystals' gaps 6 to 15% narrower.", "Si": {"valence": -0.55, "conduction": 0.86}}}, "binding_energy_eV": {"against a free S atom": {"with both in charge 0": {"HSE06": 3.83, "HISS": 3.95, "r²SCAN": 3.94}, "at the valence edge": {"HSE06": 3.83, "HISS": 3.95, "r²SCAN": 3.94}, "at mid-gap": {"HSE06": 3.83, "HISS": 3.95, "r²SCAN": 3.94}, "at the conduction edge": {"HSE06": 3.83, "HISS": 3.95, "r²SCAN": 3.94}}}, "reaction_energy_at_mid-gap_eV": {"exchanging atoms with orthorhombic S₈": {"HSE06": -0.99, "HISS": -1.26, "r²SCAN": -0.99}, "from H₂S, giving off H₂": {"HSE06": -0.56, "HISS": -0.76, "r²SCAN": -0.71}}, "effect on the gap of Si": {"bare, it is neutral across the gap; with the passivant, it is neutral across the gap": ["HSE06", "HISS", "r²SCAN"]}, "lowest_held_charges_as_the_Fermi_level_rises_through_that_gap": {"bare": {"HSE06": ["0"], "HISS": ["0"], "TASK": ["0"], "r²SCAN": ["0"]}, "passivated": {"HSE06": ["0"], "HISS": ["0"], "r²SCAN": ["0"]}}, "charge_transition_levels_eV": {"bare": "No deep level was found.", "passivated": "No deep level was found."}, "agreement_of_the_functionals": {"spread_of_the_binding_energy_at_mid-gap": "0.12 eV, or 3% of HSE06's binding energy", "all_give_the_reaction_with_the_elements_one_sign": true, "all_give_one_effect_on_the_gap": true}, "bare_at_mid-gap_in_HSE06": [{"charge": "0", "net_spin_moment_mu_B": 0, "atoms": [{"atom": "Si169", "bonds_angstrom": {"O223": 1.653, "O206": 1.688, "N129": 1.821, "Si110": 2.52}, "bond_angles_degrees": [97.5, 97.8, 100.4, 113.4, 116.9, 130.8], "iao_charge": 1.37, "iao_charge_in_the_clean_stack": 1.75}, {"atom": "Si110", "bonds_angstrom": {"Si101": 2.378, "Si102": 2.41, "Si169": 2.52, "Si109": 2.568}, "bond_angles_degrees": [98.8, 100.9, 103.8, 109.2, 120.0, 121.4], "iao_charge": -0.11, "iao_charge_in_the_clean_stack": 0.55}], "distances_across_the_defect_angstrom": {"Si169–Si110": 2.52}, "new_bonds_angstrom": {"Si110–Si169": 2.52}, "largest_move_of_a_host_atom_angstrom": {"within 5 Å": 0.32, "beyond": 0.16}, "included_correction_for_periodic_images_eV": 0.0}], "passivated_in_HSE06": [{"charge": "0", "net_spin_moment_mu_B": 0, "atoms": [{"atom": "S237", "bonds_angstrom": {"Si169": 2.075, "Si110": 2.15}, "bond_angles_degrees": [115.0], "iao_charge": -0.41}], "new_bonds_angstrom": {"Si110–S237": 2.15, "Si169–S237": 2.07}, "largest_move_of_a_host_atom_angstrom": {"within 5 Å": 0.28, "beyond": 0.21}, "included_correction_for_periodic_images_eV": 0.0, "near_atoms_angstrom": {"S237": [0.0, 0.0, 0.0], "Si169": [0.76, 0.08, 1.93], "Si110": [0.67, -1.67, -1.17], "N129": [0.19, 1.69, 2.37], "Si101": [-1.21, -1.16, -2.46], "O223": [2.38, 0.27, 1.8], "O206": [0.3, -1.28, 2.77], "N131": [-2.95, -0.8, 0.49], "Si112": [0.66, 3.27, -0.82], "Si118": [0.78, 3.13, 1.54], "Si102": [2.73, -1.02, -2.11], "Si116": [-3.13, -1.39, -1.14], "Si165": [-3.24, 0.52, 1.51], "O231": [-1.5, -2.92, 1.57], "O203": [-2.22, 0.64, 2.82], "O187": [-3.16, 1.82, 0.55], "Si103": [-1.24, 2.84, -2.08]}}], "charges_tried_and_not_held_with_the_passivant": {"r²SCAN": {"+2": "a hole lay in the stack's own filled states, wholly or in part", "+1": "a hole lay in the stack's own filled states, wholly or in part", "−1": "an electron lay in the stack's own empty states, wholly or in part", "−2": "an electron lay in the stack's own empty states, wholly or in part"}}, "run_times": ["r²SCAN relaxation in our DFT code, 9 runs (235 to 236 atoms): 60 to 543 s each on 16 vCPUs (AMD EPYC, AMD EPYC 9755, Intel Xeon).", "search of the defect's forms with the learned potential PET-MAD, 4 runs (235 to 236 atoms): 209 to 405 s each on 16 vCPUs (Intel Xeon).", "r²SCAN single point with a search for lower states in our DFT code, 2 runs (235 to 236 atoms): 93 to 193 s each on 16 vCPUs (AMD EPYC, Intel Xeon).", "r²SCAN rough single points on the proposed forms in our DFT code, 7 runs (235 to 236 atoms): 23 to 166 s each on 16 vCPUs (AMD EPYC, AMD EPYC 9755, Intel Xeon, Intel Xeon Platinum 8488C).", "relaxations with a learned potential, and not DFT, 4 runs (235 to 236 atoms): 3 to 9 s each on one shared H100.", "HSE06 relaxation in our DFT code, 2 runs (235 to 236 atoms): 245 to 352 s each on 16 vCPUs (AMD EPYC, Intel Xeon).", "HSE06 single point with a search for lower states in our DFT code (236 atoms): 29 s on one H200.", "HSE06 single point with a search for lower states in our DFT code (235 atoms): 1,079 s on 32 vCPUs (AMD EPYC 9755).", "HISS single point with a search for lower states in our DFT code (235 atoms): 490 s on 32 vCPUs (AMD EPYC).", "HISS single point with a search for lower states in our DFT code (236 atoms): 48 s on one H200.", "TASK single point with a search for lower states in our DFT code, 2 runs (235 to 236 atoms): 90 to 304 s each on 16 vCPUs (AMD EPYC, AMD EPYC 9755).", "r²SCAN relaxation in our DFT code, 9 runs (236 atoms): 12 to 21 s each on one H100.", "r²SCAN single point with a search for lower states in our DFT code (236 atoms): 11 s on one H100.", "HSE06 relaxation in our DFT code (236 atoms): 15 s on one H100.", "HSE06 single point with a search for lower states in our DFT code (236 atoms): 32 s on one H100.", "HISS single point with a search for lower states in our DFT code (236 atoms): 49 s on one H100."]}